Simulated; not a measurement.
{"reaction": "[Mn(H₂O)₆]²⁺ + C₆H₄O₂²⁻ ⇌ [Mn(C₆H₄O₂)(H₂O)₄] + 2 H₂O", "what": "Binding of C₆H₄O₂²⁻, to give Mn(II) with 1 × catecholate, at a net charge of 0", "ligand": {"name": "catecholate", "as_a_neutral_molecule": "C₆H₆O₂", "SMILES_without_its_movable_protons,_and_with_its_donors_numbered": "[O-:1]c1ccccc1[O-:2]"}, "about": "An equilibrium in water at 25 °C and infinite dilution, of the sort that decides what wet etches, cleans and polishes dissolve and keep in solution. A complex here has one central atom, and is given in its lowest form found, with whatever number of bound waters that has. Ions and ligands are crossed to fill series, so many of these species would really precipitate, polymerise or react further, or form too slowly to be seen, and none of that is considered.", "series": ["Binding of C₆H₄O₂²⁻, to give M(II) with 1 × catecholate, at a net charge of 0", "Binding of L, with a charge of −2, to give Mn(II) with 1 × L, at a net charge of 0", "Binding of C₆H₄O₂²⁻, to give Mn(II) with n × catecholate, at a net charge of +2 − 2n"], "method": {"solvent": "There are two models of the water, both inside a continuum. The fuller one gives each solute 12 explicit outer waters, beyond any that are bound to its centre. The other has no outer waters. The continuum has no hydrogen bonds, and hydrates small or highly charged ions too weakly, so without outer waters a reaction that neutralises charge is often too favourable by many powers of ten.", "structures": "The learned potential OrbMol-v2, with a cheap continuum and corrections from DFT, searched the number of bound waters, the donors, the protons' places, the shape and the conformation. The lowest forms were then relaxed in B3LYP-D4 by PySCF, in C-PCM water with SMD's radii, with def2-SVP on H to F, def2-TZVP on heavier atoms (less the main groups' f functions), and diffuse functions on N, chalcogens and halogens. They were ranked by their free energy in ωB97M-V, the main method, less 8 kJ/mol for each bound water, which is our estimate of its gain from outer waters. The lowest was given outer waters, as were any close second and any likely form with one or two more bound waters, which may last only among outer ones. The lowest of those was then taken, by that method and the potential's vibrations, or by DFT's own where those were in doubt. It's used in every method. The model with no outer waters uses the form from which that cluster was begun, which needn't be its own lowest. Except under its clusters, a species is described below as it is with no outer waters.", "outer_waters": "The learned potential searched about 250 arrangements of the outer waters on that form, and B3LYP-D4 relaxed the whole of the likeliest cluster in which the solute keeps its protons and ligands. Its vibrations are from one-sided differences of DFT's forces, less the potential's estimate of their anharmonic error. A solute X has the chemical potential of X(H₂O)₁₂, less that of (H₂O)₁₂ at a twelfth of the liquid's concentration. One minimum so stands for the liquid's many arrangements. Bound waters may come off as it relaxes, which leaves more than 12 outer ones, and those further ones are subtracted at water's own chemical potential. The solute's conformation isn't searched again among the waters, so it may keep an inner hydrogen bond that they would really open. A free ligand, or an ion with only water's ligands, usually has the mean of two or three independent searches. Any CCSD(T) value with outer waters is ωB97M-V's, plus what CCSD(T) changes in the reaction without them, in which each proton is for this counted as H₃O⁺ less H₂O. There is none if a species has another form among the waters.", "free_energies": "All methods share the terms for nuclear motion: a rigid rotor with B3LYP-D4's unscaled harmonic vibrations, from differences of its forces, with Grimme's free-rotor entropy for modes under about 100 cm⁻¹. Small imaginary wavenumbers, which waters' nearly free turns often give, count as real. The terms include the spin's multiplicity and the symmetry number, which for a complex and its clusters is that of its donors on the nearest ideal polyhedron, halved if it's chiral and its ligand isn't. A linear complex has the whole molecule's, if that is larger. Other forms, conformers and orbital degeneracy aren't counted. Solutes are at 1 mol/L, and water is the pure liquid.", "energies": "Final energies are single points by PySCF, in the def2-TZVPD basis with density fitting, in SMD's continuum of water at 25 °C, with SMD18's radii for Br and I and at least 2 Å for each metal. Elements past Kr have def2's scalar-relativistic core potentials, and there is no other relativity, no spin–orbit coupling and no counterpoise correction. The second continuum is C-PCM, with 1.2 times the van der Waals radii (1.32 Å for H, and at least 2.4 Å for metals) and no surface tensions. The values in a vacuum are on the same structures. There most ions with two or more negative charges don't bind their last electrons, which only the basis holds in. Open shells are unrestricted. Several fillings of the centre's open shell were tried where its levels lie close.", "water": "With outer waters, a water molecule's chemical potential is the step from (H₂O)₁₂ to (H₂O)₁₃, by the means of about 16 searches of each. Without them, it's that of one molecule in the continuum, at 55.34 mol/L.", "properties": "Charges, spins and Wiberg's bond orders are of ωB97M-V's orbitals in SMD, in intrinsic atomic orbitals that are built on the free atoms' Hartree–Fock orbitals. The frontier levels are that calculation's too, where the lowest empty one is often a diffuse state, and the dipole is about the centre of mass.", "tests": "Of 464 species that were searched again with twice the starts, 13 came out over 14 kJ/mol lower with outer waters, which is 2.5 powers of ten in a constant, and 13 as much higher. The largest fall was 25 kJ/mol. Of 925 searches of outer waters on ions that had several, 1 ended over 25 kJ/mol above their middle one, or the lower of two. Such a stray is left out, but wouldn't be noticed in a complex with a ligand, which nearly always has only one. In 189 reactions with no outer waters, ωB97M-V/def2-QZVPPD was 2.9 kJ/mol from the main method on average (4.2% of their free energies' mean size). In 189 reactions with no outer waters, ωB97M-V by Psi4 was 0.9 kJ/mol from the main method on average (1.3% of their free energies' mean size).", "runs": "The runs below include those on rival forms, whose warnings needn't apply to the forms that are used."}, "results": [{"model": "with 12 outer waters", "equation": "[Mn(H₂O)₆]²⁺ + C₆H₄O₂²⁻ ⇌ [Mn(C₆H₄O₂)(H₂O)₄] + 2 H₂O", "known_error": "Against 553 binding constants that were measured, or follow from measured constants, ωB97M-V's values with 12 outer waters were 2.5 powers of ten off on average (50% of their mean size), with a mean error of +1.8. The other methods' average misses were: PBE0-D3(BJ) 3.3, r²SCAN-D4 2.9, CCSD(T) 2.5 (on 131). Between like-charged cases that differ only in the ion or the ligand, the 2741 changes were off by 67% of their measured mean size, and 92% of the 1754 of a power of ten or more had the right sign. Within one oxidation state, the 2708 changes were off by 67% of their measured mean size, and 92% of the 1736 of a power of ten or more had the right sign. The check of ωB97M-V, whose marks were 2 powers of ten, 50% and 85%, was missed. For the 172 with a ligand that we class, like this one, as binding by two donors, the mean error was +2.3, with a standard deviation of 1.8. For the 77 with this case's charges, the mean error was +2.1, with a standard deviation of 2.1. For the 22 with this ion, the mean error was +1.9, with a standard deviation of 3.3. For the 9 with this ligand, the mean error was +2.7, with a standard deviation of 2.2.", "scatter": "Independent searches of one solute's outer waters scatter by about 6 kJ/mol, which here is a standard deviation of about 1.4 in the value.", "log₁₀ K of binding": {"ωB97M-V": 11.9, "PBE0-D3(BJ)": 12.5, "r²SCAN-D4": 11.1}, "agreement": "The 3 methods agree in sign, and span 1.4, or 12% of ωB97M-V's value. They share the structures and the model of the water, whose errors aren't in that spread."}, {"model": "with no outer waters", "equation": "[Mn(H₂O)₆]²⁺ + C₆H₄O₂²⁻ ⇌ [Mn(C₆H₄O₂)(H₂O)₄] + 2 H₂O", "known_error": "Against 553 binding constants that were measured, or follow from measured constants, ωB97M-V's values with no outer waters were 9.3 powers of ten off on average (185% of their mean size), with a mean error of +9.3. The other methods' average misses were: PBE0-D3(BJ) 10.0, r²SCAN-D4 10.1, LC-ωPBE-D3(BJ) 10.4, CCSD(T) 9.1 (on 188). Between like-charged cases that differ only in the ion or the ligand, the 2741 changes were off by 121% of their measured mean size, and 93% of the 1754 of a power of ten or more had the right sign. Within one oxidation state, the 2708 changes were off by 120% of their measured mean size, and 93% of the 1736 of a power of ten or more had the right sign. The check of ωB97M-V, whose marks were 2 powers of ten, 50% and 85%, was missed. For the 172 with a ligand that we class, like this one, as binding by two donors, the mean error was +9.8, with a standard deviation of 4.6. For the 77 with this case's charges, the mean error was +10.2, with a standard deviation of 3.4. For the 22 with this ion, the mean error was +7.7, with a standard deviation of 5.3. For the 9 with this ligand, the mean error was +15.7, with a standard deviation of 6.3.", "log₁₀ K of binding": {"ωB97M-V": 22.4, "PBE0-D3(BJ)": 22.3, "r²SCAN-D4": 22.5, "LC-ωPBE-D3(BJ)": 23.1}, "agreement": "The 4 methods agree in sign, and span 0.8, or 4% of ωB97M-V's value. They share the structures and the model of the water, whose errors aren't in that spread.", "in_another_continuum": {"ωB97M-V in C-PCM": 31.7}}], "free_energy's_parts_kJ_per_mol": {"ωB97M-V energy in a vacuum": -1638.9, "ωB97M-V SMD solvation": 1522.0, "B3LYP-D4 nuclear motion, with spin and symmetry": -11.2, "total with no outer waters": -128.1, "ωB97M-V change to the model with outer waters": 60.1, "total with 12 outer waters": -68.1}, "species": [{"species": "[Mn(H₂O)₆]²⁺", "spin": "sextet", "spins_tried": ["sextet"], "ωB97M-V_⟨S²⟩": 8.752, "coordination_number": 6, "shape": "octahedral", "bonds_to_the_centre": [{"donor": "H₂O", "B3LYP-D4_lengths_Å": [2.21, 2.212, 2.213, 2.213, 2.215, 2.215], "ωB97M-V_bond_orders": [0.15, 0.15, 0.15, 0.15, 0.15, 0.15]}], "ωB97M-V_charges_e": {"Mn": 1.48, "H₂O, on average": 0.09}, "ωB97M-V_spin_on_the_centre": 4.81, "most_positive_proton": {"on": "O", "ωB97M-V_charge_e": 0.435, "B3LYP-D4_bond_length_Å": 0.971}, "ωB97M-V_levels_eV": {"highest filled": -10.016, "lowest empty": 0.285}, "ωB97M-V_dipole_D": 3.4, "ωB97M-V_SMD_solvation_energy_kJ_per_mol": -900.8, "B3LYP-D4_zero_point_energy_kJ_per_mol": 376.2, "symmetry_number": 24, "searched": {"relaxations by the learned potential": 264, "constitutions ranked by DFT": 10, "forms that DFT began to relax": 6}, "other_forms": [{"form": "[Mn(H₂O)₇]²⁺", "spin": "sextet", "shape": "capped trigonal prismatic", "donors": {"H₂O": 7}, "free_energy_above_it_with_no_outer_waters_kJ_per_mol": {"ωB97M-V": 15.7, "PBE0-D3(BJ)": 20.6, "r²SCAN-D4": 13.2, "LC-ωPBE-D3(BJ)": 22.6}}, {"form": "[Mn(H₂O)₅]²⁺", "spin": "sextet", "shape": "trigonal bipyramidal", "donors": {"H₂O": 5}, "free_energy_above_it_with_no_outer_waters_kJ_per_mol": {"ωB97M-V": 18.7, "PBE0-D3(BJ)": 15.2, "r²SCAN-D4": 19.7, "LC-ωPBE-D3(BJ)": 13.6}}], "forms_compared_with_outer_waters": {"about": "Each is from its own search, and as DFT left it. Their free energies are by ωB97M-V and the learned potential's vibrations, and are unsure by about 10 kJ/mol. ", "forms": [{"form": "[Mn(H₂O)₆]²⁺", "spin": "sextet", "shape": "octahedral", "donors": {"H₂O": 6}, "free_energy_kJ_per_mol": 0}, {"form": "[Mn(H₂O)₇]²⁺", "spin": "sextet", "shape": "capped trigonal prismatic", "donors": {"H₂O": 7}, "free_energy_kJ_per_mol": 14}]}, "its_clusters_with_outer_waters": [{"hydrogen_bonds_given_to_the_outer_waters": 12, "hydrogen_bonds_taken_from_them": 3, "ωB97M-V_charge_on_them_e": 0.6, "B3LYP-D4_bonds_to_the_centre_Å": {"H₂O": [2.188, 2.193, 2.224, 2.242, 2.256, 2.274]}, "ωB97M-V_chemical_potential_less_that_with_no_outer_waters_kJ_per_mol": -12.7}, {"hydrogen_bonds_given_to_the_outer_waters": 12, "hydrogen_bonds_taken_from_them": 4, "ωB97M-V_charge_on_them_e": 0.56, "B3LYP-D4_bonds_to_the_centre_Å": {"H₂O": [2.191, 2.219, 2.229, 2.239, 2.254, 2.256]}, "ωB97M-V_chemical_potential_less_that_with_no_outer_waters_kJ_per_mol": -19.8}]}, {"species": "C₆H₄O₂²⁻", "spin": "singlet", "ωB97M-V_most_negative_donor's_charge_e": -0.92, "ωB97M-V_levels_eV": {"highest filled": -6.271, "lowest empty": 1.374}, "ωB97M-V_dipole_D": 12.17, "ωB97M-V_SMD_solvation_energy_kJ_per_mol": -926.7, "B3LYP-D4_zero_point_energy_kJ_per_mol": 218.0, "symmetry_number": 2, "searched": {"relaxations by the learned potential": 132, "constitutions ranked by DFT": 1, "forms that DFT began to relax": 3}, "its_clusters_with_outer_waters": [{"hydrogen_bonds_given_to_the_outer_waters": 0, "hydrogen_bonds_taken_from_them": 6, "ωB97M-V_charge_on_them_e": -0.68, "ωB97M-V_chemical_potential_less_that_with_no_outer_waters_kJ_per_mol": -67.7}, {"hydrogen_bonds_given_to_the_outer_waters": 0, "hydrogen_bonds_taken_from_them": 6, "ωB97M-V_charge_on_them_e": -0.68, "ωB97M-V_chemical_potential_less_that_with_no_outer_waters_kJ_per_mol": -67.4}, {"hydrogen_bonds_given_to_the_outer_waters": 0, "hydrogen_bonds_taken_from_them": 6, "ωB97M-V_charge_on_them_e": -0.65, "ωB97M-V_chemical_potential_less_that_with_no_outer_waters_kJ_per_mol": -65.4}]}, {"species": "[Mn(C₆H₄O₂)(H₂O)₄]", "spin": "sextet", "spins_tried": ["sextet"], "ωB97M-V_⟨S²⟩": 8.752, "coordination_number": 6, "shape": "octahedral", "opposite_each_other": ["H₂O and H₂O", "H₂O and phenolic O of C₆H₄O₂", "H₂O and phenolic O of C₆H₄O₂"], "bonds_to_the_centre": [{"donor": "phenolic O of C₆H₄O₂", "B3LYP-D4_lengths_Å": [2.087, 2.094], "ωB97M-V_bond_orders": [0.24, 0.24]}, {"donor": "H₂O", "B3LYP-D4_lengths_Å": [2.263, 2.278, 2.302, 2.304], "ωB97M-V_bond_orders": [0.13, 0.13, 0.12, 0.12]}], "ωB97M-V_charges_e": {"Mn": 1.42, "C₆H₄O₂": -1.7, "H₂O, on average": 0.07}, "ωB97M-V_spin_on_the_centre": 4.78, "most_positive_proton": {"on": "O", "ωB97M-V_charge_e": 0.429, "B3LYP-D4_bond_length_Å": 0.97}, "ωB97M-V_levels_eV": {"highest filled": -6.934, "lowest empty": 0.519}, "ωB97M-V_dipole_D": 19.05, "ωB97M-V_SMD_solvation_energy_kJ_per_mol": -243.9, "B3LYP-D4_zero_point_energy_kJ_per_mol": 473.1, "symmetry_number": 2, "searched": {"relaxations by the learned potential": 352, "constitutions ranked by DFT": 39, "forms that DFT began to relax": 14}, "other_forms": [{"form": "[Mn(C₆H₄O₂)(H₂O)₃]", "spin": "sextet", "shape": "trigonal bipyramidal", "donors": {"phenolic O of C₆H₄O₂": 2, "H₂O": 3}, "free_energy_above_it_with_no_outer_waters_kJ_per_mol": {"ωB97M-V": 4.7, "PBE0-D3(BJ)": 0.8, "r²SCAN-D4": 4.9, "LC-ωPBE-D3(BJ)": -0.7}}, {"form": "[Mn(C₆H₅O₂)(OH)(H₂O)₂]", "spin": "sextet", "shape": "trigonal bipyramidal", "donors": {"phenolic OH of C₆H₅O₂": 1, "phenolic O of C₆H₅O₂": 1, "H₂O": 2, "OH": 1}, "the_ligands'_movable_protons_are_on": {"phenolic O, bound to the centre": 1}, "free_energy_above_it_with_no_outer_waters_kJ_per_mol": {"ωB97M-V": 18.9, "PBE0-D3(BJ)": 17.5, "r²SCAN-D4": 22.7, "LC-ωPBE-D3(BJ)": 12.3}}], "B3LYP-D4_harmonic_wavenumbers_cm⁻¹": "47i 19 41 49 66 78 88 91 98 107 113 115 135 189 189 193 233 241 256 279 304 310 311 332 346 435 443 446 457 470 473 515 584 597 611 747 758 791 858 870 925 967 1042 1103 1138 1225 1278 1284 1349 1464 1510 1567 1572 1574 1576 1603 1610 3149 3153 3165 3179 3756 3757 3758 3761 3832 3832 3834 3839", "B3LYP-D4_atoms_Å": "Mn 0.000 0.000 0.000; O -1.270 1.076 1.271; C -2.501 0.555 1.282; C -3.550 1.089 2.047; C -4.834 0.514 2.033; C -5.082 -0.612 1.246; C -4.046 -1.165 0.472; C -2.757 -0.609 0.470; O -1.749 -1.110 -0.254; H -3.347 1.973 2.661; H -5.632 0.953 2.640; H -6.076 -1.067 1.227; H -4.231 -2.048 -0.149; O -0.334 1.253 -1.905; O 0.931 -1.393 1.578; O 1.362 -1.172 -1.376; O 1.746 1.377 0.494; H -1.247 1.573 -1.985; H 0.215 2.052 -1.966; H 0.286 -2.014 1.955; H 1.306 -0.930 2.345; H 1.646 -0.733 -2.194; H 2.172 -1.533 -0.983; H 2.404 1.517 -0.205; H 1.497 2.268 0.790", "its_clusters_with_outer_waters": [{"hydrogen_bonds_given_to_the_outer_waters": 7, "hydrogen_bonds_taken_from_them": 5, "ωB97M-V_charge_on_them_e": 0.02, "B3LYP-D4_bonds_to_the_centre_Å": {"phenolic O of C₆H₄O₂": [2.149, 2.156], "H₂O": [2.222, 2.248, 2.259, 2.274]}, "ωB97M-V_chemical_potential_less_that_with_no_outer_waters_kJ_per_mol": -41.1}], "the_first_cluster's_B3LYP-D4_atoms_Å": "Mn 0.000 0.000 0.000; O -1.259 1.108 1.345; C -2.530 0.671 1.286; C -3.605 1.398 1.816; C -4.916 0.900 1.748; C -5.161 -0.336 1.144; C -4.096 -1.076 0.606; C -2.782 -0.593 0.666; O -1.734 -1.272 0.158; H -3.401 2.364 2.287; H -5.740 1.482 2.168; H -6.179 -0.731 1.086; H -4.275 -2.045 0.131; O -0.779 1.000 -1.857; O 1.122 -1.185 1.583; O 1.113 -1.312 -1.463; O 1.555 1.587 -0.007; H -1.559 0.594 -2.308; H -0.964 1.969 -1.798; H 0.577 -1.985 1.765; H 1.304 -0.747 2.466; H 1.274 -0.883 -2.317; H 2.004 -1.528 -1.089; H 2.479 1.394 0.278; H 1.243 2.391 0.453; O -1.217 3.702 -1.583; H -0.860 3.777 -0.663; H -0.604 4.211 -2.135; O -2.891 -0.241 -3.096; H -2.806 -0.229 -4.061; H -2.676 -1.170 -2.826; O 0.818 -4.753 -0.274; H 0.469 -5.656 -0.288; H 0.253 -4.266 0.375; O 3.517 -4.508 0.120; H 3.755 -4.881 0.982; H 2.542 -4.660 0.032; O -2.205 -2.656 -2.026; H -2.018 -2.173 -1.164; H -1.334 -2.930 -2.349; O 3.292 -1.773 0.096; H 2.569 -1.646 0.762; H 3.509 -2.736 0.132; O -0.658 -3.254 1.475; H -1.218 -3.623 2.173; H -1.202 -2.552 1.002; O 1.631 0.001 3.904; H 2.428 0.557 3.736; H 0.869 0.627 3.976; O 3.895 1.464 3.284; H 4.676 1.170 3.775; H 4.062 1.197 2.349; O -0.258 3.493 0.948; H -0.760 2.652 1.173; H -0.399 4.103 1.686; O -0.582 1.610 3.877; H -1.295 1.260 4.431; H -0.860 1.413 2.938; O 4.101 0.767 0.634; H 4.828 1.108 0.092; H 4.012 -0.191 0.406"}], "run_times": ["a search by a learned potential (OrbMol-v2, with a cheap continuum), with single points by B3LYP-D4 in C-PCM water in PySCF, 4 runs (3 to 28 atoms): 18 to 1,207 s each on 8 vCPUs (AMD EPYC).", "relaxation of the likeliest forms by B3LYP-D4 in C-PCM water, in PySCF, 2 runs (19 to 22 atoms): 229 to 803 s each on 8 vCPUs (AMD EPYC).", "a search by a learned potential (OrbMol-v2, with a cheap continuum), with single points and forces by B3LYP-D4 in C-PCM water in PySCF, 2 runs (22 to 28 atoms): 303 to 777 s each on 8 vCPUs (AMD EPYC, Intel Xeon).", "relaxation of the likeliest forms by B3LYP-D4 in C-PCM water, in PySCF, 2 runs (3 to 12 atoms): 17 to 85 s each on 4 vCPUs (AMD EPYC).", "vibrations by B3LYP-D4 in C-PCM water, in PySCF, 2 runs (3 to 12 atoms): 5 to 221 s each on 4 vCPUs (AMD EPYC).", "def2-TZVPD single points in PySCF, in four functionals in SMD water, and in ωB97M-V also in C-PCM and a vacuum, 10 runs (3 to 25 atoms): 11 to 1,497 s each on 4 vCPUs (AMD EPYC, Intel Xeon).", "vibrations by B3LYP-D4 in C-PCM water, in PySCF, 6 runs (16 to 25 atoms): 174 to 1,020 s each on 16 vCPUs (AMD EPYC).", "a search of outer waters by a learned potential (OrbMol-v2, with a cheap continuum), 8 runs (48 to 61 atoms): 606 to 1,579 s each on 32 vCPUs (AMD EPYC, Intel Xeon).", "relaxation with outer waters by B3LYP-D4 in C-PCM water, in PySCF, 7 runs (48 to 58 atoms): 545 to 1,452 s each on 16 vCPUs (AMD EPYC, Intel Xeon).", "def2-TZVPD single points in PySCF, in three functionals in SMD water, 5 runs (48 to 55 atoms): 778 to 1,376 s each on 16 vCPUs (AMD EPYC, Intel Xeon).", "def2-TZVPD single points in PySCF, in three functionals in SMD water, 3 runs (58 to 61 atoms): 956 to 1,200 s each on 32 vCPUs (AMD EPYC, Intel Xeon).", "vibrations with outer waters by B3LYP-D4 in C-PCM water, in PySCF, 17 runs (48 to 61 atoms): 985 to 2,266 s each on 32 vCPUs (AMD EPYC, Intel Xeon).", "relaxation of the likeliest forms by B3LYP-D4 in C-PCM water, in PySCF, 2 runs (28 atoms): 872 to 1,164 s each on 16 vCPUs (AMD EPYC).", "def2-TZVPD single points in PySCF, in four functionals in SMD water, and in ωB97M-V also in C-PCM and a vacuum, 3 runs (28 atoms): 914 to 1,148 s each on 8 vCPUs (AMD EPYC, Intel Xeon).", "relaxation with outer waters by B3LYP-D4 in C-PCM water, in PySCF (61 atoms): 1,090 s on 32 vCPUs (AMD EPYC)."]}